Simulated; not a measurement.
{"formula": "Ca2LaTaN4", "space_group": "Pmn2_1", "property": "band gap under pressure", "method": {"name": "r²SCAN, from cells of slightly less and more volume with the shape and atoms relaxed, at 0 K", "program": "dft", "known_error": "In our tests of r²SCAN on nine mostly stiff crystals without moments, the gap's dE/d ln V was on average 1.0 eV from the measured one and its dE/dP 7 meV per GPa, though a soft crystal's error per GPa can be many times that."}, "notes": ["The slopes leave out spin–orbit coupling, which can change them.", "The remaining notes are on the crystal's structure and ground state.", "The gap in r²SCAN is typically 20 to 30% too narrow, by our tests."], "caution": "Some of these results are doubtful; see the notes after them.", "values": {"gap_slope_with_pressure_meV_per_GPa": null, "gap_slope_with_log_volume_eV": null, "least_direct_gap_slope_with_log_volume_eV": null, "hydrostatic_bulk_modulus_GPa": 83.3}, "structure": {"cell": {"a": 7.709, "b": 6.746, "c": 5.414}, "sites": [["Ca", "4b", 0.2468, 0.1661, 0], ["La", "2a", 0, 0.3498, 0.4983], ["Ta", "2a", 0, 0.6813, 0.0288], ["N", "2a", 0, 0.3929, 0.9641], ["N", "2a", 0, 0.6822, 0.3834], ["N", "4b", 0.2187, 0.8173, 0.9446]], "relaxed_in": "r²SCAN", "starting_structure": "a calculated one from the Alexandria database"}, "ground_state": {"method": "r²SCAN", "program": "dft", "energy_above_hull_meV_per_atom": 0, "band_gap_eV": 2.53, "band_gap_with_spin_orbit_eV": 2.52, "magnetic_order": "none"}, "notes_on_the_results": {"notes": ["With 2% less and more volume (steps of 0.02 in ln V), and the shape and atoms relaxed, the pressure changes by +1.72 and −1.61 GPa, which is a bulk modulus of 83.3 GPa. Each 1% of volume changes a by −0.09%, b by 0.07% and c by 1.02%.", "The r²SCAN gap changes by +62 meV when squeezed and by −34 meV when stretched. Those make no single slope. The squeezed side alone gives a dE/d ln V of −3.12 eV and the stretched side −1.69, and neither counts as a result.", "The least direct gap changes by +69 meV when squeezed and by −34 meV when stretched. Those make no single slope. The squeezed side alone gives a dE/d ln V of −3.44 eV and the stretched side −1.69, and neither counts as a result."]}, "run_times": {"this_property": ["r²SCAN relaxation in a fixed cell, 6 runs (16 atoms, 144 k-points): from 18 s (4 steps) to 31 s (5 steps) on 16 vCPUs (AMD EPYC), summing to 2.6 min.", "r²SCAN single point with band energies, 3 runs (16 atoms, 36 k-points, bands at 48 k-points): 11 to 15 s each on 16 vCPUs (AMD EPYC), summing to 37 s.", "Together these used 51 vCPU-minutes."]}}